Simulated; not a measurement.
{"formula": "CaIn2ZrO6", "space_group": "R3", "property": "orbital make-up of the electronic states", "method": {"name": "r²SCAN, with Löwdin's projections of the states", "program": "our DFT code", "known_error": "In our tests on 61 crystals, our DFT code and VASP agreed within 0.05 eV on a centre and 1 point on a share nine times in ten, but another choice of orbitals often changes a share by 10 to 60% of itself, and typically moves a centre by 0.1 eV, or by 0.3 for an early metal's d and 0.7 for a metal's p."}, "notes": ["Our DFT code projects the states on free atoms' orbitals, made orthogonal by Löwdin's method, and our own script averages over energy, so counts and shares are approximate.", "A shell's centre is the mean energy of the middle 80% of its filled states, over all its element's atoms, and its marks are the means around their 10% and 90% points. Its count includes its share of the bonds, so a formally empty shell has one too.", "What a shell has below the lowest energy that is counted, as in the 2s bands of N, O and F, is left out, so its count can be short.", "Energies are from the valence-band top, and states are counted down to −12 eV, or −17 for In 5s. A shell may have gaps between its marks, so its centre is a mean and needn't be a level. Weight in a distant band can pull a mark far out, and the centre too.", "The shares of the highest filled and the lowest empty state are means over any states that are degenerate with them. Those within 0.3 eV can differ, since a flatter band nearby can outweigh that state.", "The empty d shell of Ca is projected on for the shares, and not for the counts.", "The d shell of Ca is wide enough to take in part of the neighbours' states, so its weight in the filled states can be too high.", "These states are calculated without spin–orbit coupling, which would split In 5p.", "The remaining notes are on the crystal's structure and ground state.", "The gap in r²SCAN is typically 20 to 30% too narrow, by our tests."], "caution": "Some of these results are doubtful; see the notes after them.", "values": {"filled_shells": {"In 5s": {"electrons_per_atom": 0.6, "centre_eV": -4.56, "lower_mark_eV": -9.6, "upper_mark_eV": -2.3}, "In 5p": {"electrons_per_atom": 0.7, "centre_eV": -2.65, "lower_mark_eV": -3.9, "upper_mark_eV": -1.1}, "Zr 4d": {"electrons_per_atom": 1.7, "centre_eV": -2.63, "lower_mark_eV": -4.5, "upper_mark_eV": -1.1}, "O 2p": {"electrons_per_atom": 5.0, "centre_eV": -1.55, "lower_mark_eV": -3.7, "upper_mark_eV": -0.2}}, "shares_within_0.3_eV_of_the_valence_band_top_percent": {"O 2p": 94, "Ca 3d": 1, "Zr 4d": 1, "In 5p": 1, "the rest": 4}, "shares_within_0.3_eV_of_the_conduction_band_bottom_percent": {"In 5s": 34, "O 2p": 16, "In 5p": 2, "Zr 4d": 1, "the rest": 47}, "shares_of_the_highest_filled_state_percent": {"O 2p": 95, "Ca 3d": 1, "Zr 4d": 1, "the rest": 3}, "shares_of_the_lowest_empty_state_percent": {"In 5s": 34, "O 2p": 14, "In 5p": 1, "the rest": 51}}, "structure": {"cell": {"a": 5.564, "c": 14.743}, "sites": [["Ca", "3a", 0, 0, 0], ["In", "3a", 0, 0, 0.2178], ["In", "3a", 0, 0, 0.7195], ["Zr", "3a", 0, 0, 0.5087], ["O", "9b", 0.0051, 0.3155, 0.1171], ["O", "9b", 0.0658, 0.6928, 0.2772]], "relaxed_in": "r²SCAN", "starting_structure": "a calculated one from the Alexandria database"}, "ground_state": {"method": "r²SCAN", "program": "our DFT code", "energy_above_hull_meV_per_atom": 62, "magnetic_order": "none"}, "notes_on_the_results": {"notes": ["The rest of the states lies in shells that aren't named, such as most elements' outer s, or in no orbital, as between the atoms. At the conduction-band bottom it is so large that the named shells are a poor description. Most metals' empty p shells aren't projected on, so their neighbours' counts and shares take in part of that weight."]}, "run_times": {"this_property": ["Our DFT code, r²SCAN single point with density of states, 2 runs (10 atoms, 6×6×6 k-mesh, 12×12×12 k-mesh for the density of states): 24 to 26 s each on 16 vCPUs (AMD EPYC).", "Of these, the runs added for the analysis of the shells (methods run: r²SCAN) used 6.4 vCPU-minutes.", "Of these, the runs added for the analysis of the band edges (methods run: r²SCAN) used 6.9 vCPU-minutes.", "A calculation may also rest on runs that weren't added for it."]}}